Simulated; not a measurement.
{"title": "Selective deposition: a molecule's loss from a full layer of HCOOH [formic acid] on amorphous SiO₂ with 4.1 OH per nm², by H₂ [hydrogen]", "notation": "A star marks what is bound to the surface. Where an atom or a bond is called the face's, it may be the layer's.", "scope": "Only a few sorts of loss were searched, and “the by-product” is whatever leaves the layer. No other isomer of what leaves was searched.", "series": [{"series": "Selective deposition: a molecule's loss from a layer of HCOOH [formic acid] on each surface, by H₂ [hydrogen]", "what_changes": "the surface"}, {"series": "Selective deposition: a molecule's loss from a layer of each inhibitor on amorphous SiO₂ with 4.1 OH per nm², by H₂ [hydrogen]", "what_changes": "the inhibitor"}, {"series": "Selective deposition: a molecule's loss from a layer of HCOOH [formic acid] on amorphous SiO₂ with 4.1 OH per nm², by each co-reactant", "what_changes": "the co-reactant"}], "method": {"slab": "The slab was cut from a glass that the learned potential PET-MAD-S 1.6 quenched from the melt, and that r²SCAN+rVV10 relaxed to zero stress. Its lower part is held, and the cut bonds there are capped with H or OH. That potential chose which silanols to condense, and annealed the top, and r²SCAN+rVV10 then chose among several forms. It carries a layer of CHO₂ from HCOOH, held by O–Si bonds, in place of some of the face's OH (HCOOH + OH* → CHO₂* + H₂O), with 6 in the cell, or 4.1 per nm². Learned potentials proposed that packing, and it's full by our own criterion. For each sort of loss up to three molecules were tried, from the half that the potential finds better held (or the nearest pairs, for a disulfide), and the easiest is given. A weaker one may go sooner, and the last ones later. For this record DFT relaxed all but the 34 held atoms of the slab's 113 (Si₂₉C₆H₁₂O₆₆), in a periodic cell of 12.05 by 12.04 Å at 91° (1.45 nm²) that is 27.5 Å high.", "dft": "Plane-wave PAW DFT, with a cutoff of 540 eV (around which the plane waves fade out), the Γ point alone, Gaussian smearing of 0.01 eV and a dipole correction. Each gas is one molecule in a box, at the same cutoff. Structures were converged on r²SCAN+rVV10's own forces, to 0.03 eV/Å unless a doubt says otherwise, by our optimiser, in which a learned potential only chooses the next point. Each energy is then a single point with a search for lower electronic states, magnetic ones included. The values in HSE06-D3(BJ), optB88-vdW, rev-vdW-DF2 and ωB97M-V are such single points on r²SCAN+rVV10's structures, and not those methods' own minima or saddles.", "search_for_poses": "The bound state is the lowest unreacted one that the searches for reactions met, so only places near the reacting sites were tried.", "search_for_reactions": "The sorts of reaction were chosen by rule, from the molecule's groups and the face's sites. Each was searched with the potential PET-MAD (PET-MAD-S 1.6, learned from r²SCAN without spin), with D3(BJ) added, from many docked starts at a few sites of each kind, by climbing from half-made bonds and by driving them. DFT followed the likeliest paths of the likeliest sorts, going by their tops and by how firmly their products are held. A product is its own path's, and a lower one may lie at another site. A saddle has a negative curvature in DFT, and was followed down on both sides. No barrier was searched for between the gas, the bound state and a path's own start. A lower path, or another reaction altogether, may exist.", "warnings": "The optimiser's points go through the program's interface for dynamics, which can warn of a trajectory's energy whenever the search jumps to an unrelated structure. A real change of electronic state at a given structure shows against its single point, and is then listed as a doubt.", "states": "All of these are r²SCAN+rVV10's, unless a key names another method. An atom's number is its place in the cell, and a bonded neighbour is any atom within about 1.3 times the sum of the covalent radii, which at a saddle can be a mere contact. Energies count from the surface before the step, with any arriving gas far away. An imaginary wavenumber is from DFT's curvature along a direction that the optimiser's model gave, so its size is a lower limit. A slab's gap and edges are those of the whole thin slab at its k-points, surface states and underside included, so they aren't the material's own. Where a molecule has no bound empty level, its LUMO is a state of its box. The dipole is the whole cell's, and is positive where its positive end is on top. Lists of vibrations hold the other atoms still, and so can give a smaller imaginary one. Positions are those of the molecule and the atoms that hold it, with the vacuum along +z."}, "known_errors": ["This method's transition states missed our check against measurements: r²SCAN+rVV10 put 18 of 19, mostly of small molecules on silicon and metals, lower against the gas than experiments do, and was off by 0.38 eV on average (76% of their mean size, or 3.7 decades in a rate at 250 °C), and rev-vdW-DF2 by 0.30 eV (59%). A second check judged r²SCAN+rVV10's mean errors by pass marks that we fixed beforehand. Its measurements are mostly of small molecules, and its desorptions mostly of weakly bound ones, near 200 K. The 55 free-energy barriers to desorption from metals were 22% off, mostly too high, which passes, but is no better than guessing one value for all (rev-vdW-DF2 was 30% off, mostly too low, and misses). Without Au and Ag r²SCAN+rVV10's error is 32%, which would miss. The 31 on bare oxides and graphite were 18% off, which passes (rev-vdW-DF2 was 29% off, and misses). The 20 prefactors of desorption were 1.5 decades off, mostly too high, which only just passes, but is no better than guessing one value for all. The 16 free-energy barriers to a first reaction on metals were 26% off, mostly too low, which misses (rev-vdW-DF2 was 26% off, mostly too low, and misses). The 14 free-energy barriers to a layer's decomposition on metals were 51% off, mostly too high, which misses, and is no better than guessing one value for all (rev-vdW-DF2 was 50% off, and misses). The worst was four times too high, in a perfect layer that left its fragments no free site, and 3 more layers gave no value. The 10 chances that a precursor reacts at a collision were 4.2 decades off, too high in 8, which misses, and is no better than guessing one value for all (rev-vdW-DF2 was 4.0 decades off, too high in 8, and misses). About half of those references are our estimates from the dose that saturates a face, whereas the calculation is for its best site. The 12 chances that H₂ or CH₄ reacts at a collision with a metal were 1.6 decades off, too high in 12, which passes (rev-vdW-DF2 was 1.0 decades off, too high in 10, and passes). The 43 full layers' densities were 27% off, which misses. On metals the outcome was right for 42 of 43 molecules that react on heating, and 18 of 27 that leave whole, which misses. Another 5 of its slowest cases hadn't ended. No rate was checked for a precursor of Mo, Ru or Hf, on a native oxide, or for any precursor on a layer.", "Outside the rates, energies are electronic ones, extrapolated to no smearing, with no zero-point, thermal or entropy terms and no spin–orbit coupling. They hold for this slab and coverage, and the slab's size wasn't varied for this case.", "The layer is one small, perfect patch, and its neighbours' rearranging adds noise to every energy. A molecule beside a gap, a step or an earlier loss may go much sooner. One that has made further bonds to the face or to its neighbours, which this layer leaves out, may go much later.", "These are calculated steps on ideal slabs, and no forecast of whether or where a film grows, even where the methods agree. A rule that we built on such steps called 22 of 50 published cases of selective deposition rightly (44%), where always saying “no selectivity” gets 25.", "The SiO₂ slab isn't in its lowest form. The values here count from the slab as it was prepared, unless they say otherwise."], "doubts": ["This is one patch of 1.5 nm² of one glass, whose sites differ from each other and from other patches'. It has strained small rings, and hollows about 5 Å deep.", "Some of these results are doubtful; see the notes after them."], "binding": {"value": {"quantity": "adsorption energy, which is negative where it binds. With its sign turned it's the barrier to desorption, if none lies in the way of adsorption", "eV": {"r²SCAN+rVV10": -0.08, "HSE06-D3(BJ)": -0.11, "optB88-vdW": -0.13, "rev-vdW-DF2": -0.08, "ωB97M-V": -0.1}, "agreement": "The slab's 5 methods with dispersion agree on the sign, and span 0.05 eV, about a value near zero."}, "held_by": "no bond or hydrogen bond, going by distances", "shortest_distances_Å": {"its H to the face's O": 2.79}, "states": {"the surface alone": {"bonded_neighbours_Å": {"O53": "Si41 1.63, Si52 1.64", "O100": "C99 1.20"}, "bader_charges_e": {"O53": -1.68, "O100": -1.21}, "gap_eV": {"r²SCAN+rVV10": 5.36, "HSE06-D3(BJ)": 6.58}, "band_edges_from_the_vacuum_eV": {"r²SCAN+rVV10": {"highest_filled": -7.72, "lowest_empty": -2.36}, "HSE06-D3(BJ)": {"highest_filled": -8.64, "lowest_empty": -2.06}}, "dipole_e_Å": -0.87}, "the free molecule": {"bonded_neighbours_Å": {"H114": "H115 0.74", "H115": "H114 0.74"}, "bader_charges_e": {"H114": 0.0, "H115": 0.0}, "homo_lumo_gap_eV": {"r²SCAN+rVV10": 10.91, "HSE06-D3(BJ)": 11.49}}, "the bound molecule": {"bonded_neighbours_Å": {"O53": "Si41 1.63, Si52 1.64", "O100": "C99 1.20", "H114": "H115 0.74", "H115": "H114 0.74"}, "bader_charges_e": {"O53": -1.68, "O100": -1.21, "H114": 0.02, "H115": -0.02, "sum over the atoms from the gas": 0.01}, "gap_eV": {"r²SCAN+rVV10": 5.33, "HSE06-D3(BJ)": 6.59}, "dipole_e_Å": -0.93}}, "vibrations": {"method": "r²SCAN+rVV10, harmonic, with imaginary wavenumbers written as negative", "moving_atoms": "H2", "zero_point_energy_less_the_reactants_eV": 0.05, "wavenumbers_per_cm": [4392, 294, 273, 168, 121, 68]}, "positions_Å": "Si41 1.28 3.31 11.67; Si52 2.00 0.28 12.14; O53 1.95 1.92 12.21; C99 5.86 7.02 15.41; O100 5.39 6.02 14.94; H114 4.45 3.83 13.47; H115 4.14 3.16 13.42"}, "reactions": [{"sort": "the group's replacement by the co-reactant", "equation": "CHO₂* + H₂ → HCOOH + H*", "reacting_bonds": {"where_the_path's_search_began": "at a Si atom bonded to four O, for the first molecule that was tried", "bonds_to_form": ["H115–O100", "H114–Si72"], "bonds_to_break": ["H114–H115", "O98–Si72"]}, "outcome": "Two saddles were found on the path.", "values": [{"quantity": "barrier, from the bound molecule to the highest saddle", "eV": {"r²SCAN+rVV10": 1.06, "HSE06-D3(BJ)": 1.18, "optB88-vdW": 1.26, "rev-vdW-DF2": 1.13, "ωB97M-V": 1.28}, "agreement": "The slab's 5 methods with dispersion span 0.22 eV, or 21% of r²SCAN+rVV10's value."}, {"quantity": "energy of the highest saddle, from the reactants apart", "eV": {"r²SCAN+rVV10": 0.99, "HSE06-D3(BJ)": 1.06, "optB88-vdW": 1.13, "rev-vdW-DF2": 1.05, "ωB97M-V": 1.19}, "agreement": "The slab's 5 methods with dispersion agree on the sign, and span 0.20 eV, or 20% of r²SCAN+rVV10's value."}, {"quantity": "reaction energy with all the products on the surface, from the reactants apart", "eV": {"r²SCAN+rVV10": 0.46, "HSE06-D3(BJ)": 0.32, "optB88-vdW": 0.41, "rev-vdW-DF2": 0.4, "ωB97M-V": 0.42}, "agreement": "The slab's 5 methods with dispersion agree on the sign, and span 0.14 eV, or 30% of r²SCAN+rVV10's value."}, {"quantity": "reaction energy with the by-product in the gas, from the reactants apart", "eV": {"r²SCAN+rVV10": 0.97, "HSE06-D3(BJ)": 0.83, "optB88-vdW": 0.99, "rev-vdW-DF2": 0.84, "ωB97M-V": 0.93}, "agreement": "The slab's 5 methods with dispersion agree on the sign, and span 0.16 eV, or 16% of r²SCAN+rVV10's value."}, {"quantity": "desorption energy of the by-product, which includes the surface's relaxation afterwards, with no barrier searched for", "eV": {"r²SCAN+rVV10": 0.51, "HSE06-D3(BJ)": 0.51, "optB88-vdW": 0.57, "rev-vdW-DF2": 0.44, "ωB97M-V": 0.51}, "agreement": "The slab's 5 methods with dispersion agree on the sign, and span 0.13 eV, or 25% of r²SCAN+rVV10's value."}], "notes": ["Where two minima follow each other on the path, the saddle between them wasn't located. They can differ in conformation or in bonding."], "states": [{"state": "the path's start", "is": "a minimum", "energy_eV": 0.14, "lengths_Å": {"H115–O100": 2.9, "H114–Si72": 5.42, "H114–H115": 0.74, "O98–Si72": 1.82}, "other_bonds_since_the_reactants": "Si72–O100 and Si72–O112 formed"}, {"state": "saddle 1", "is": "a saddle", "energy_eV": 0.99, "lengths_Å": {"H115–O100": 1.27, "H114–Si72": 1.65, "H114–H115": 0.95, "O98–Si72": 1.78}, "angles_deg": {"H114–H115–O100": 169, "H115–H114–Si72": 108, "O98–Si72–H114": 92}, "imaginary_wavenumber_per_cm": 647, "bonded_neighbours_Å": {"Si72": "H114 1.65, O60 1.67, O70 1.68, O98 1.78, O110 1.88, O112 1.91, C111 2.26", "O98": "C99 1.28, Si72 1.78", "O100": "C99 1.25", "H114": "H115 0.95, Si72 1.65", "H115": "H114 0.95"}, "bader_charges_e": {"Si72": 3.29, "O98": -1.36, "O100": -1.16, "H114": -0.52, "H115": 0.45}, "gap_eV": {"r²SCAN+rVV10": 5.1, "HSE06-D3(BJ)": 6.56}, "dipole_e_Å": -0.83, "other_bonds_since_the_reactants": "Si72–O112 formed"}, {"state": "intermediate 1", "is": "a minimum", "energy_eV": 0.88, "lengths_Å": {"H115–O100": 1.02, "H114–Si72": 1.52, "H114–H115": 1.34, "O98–Si72": 1.88}, "other_bonds_since_the_reactants": "Si72–O112 formed"}, {"state": "intermediate 2", "is": "a minimum", "energy_eV": 0.91, "lengths_Å": {"H115–O100": 1.02, "H114–Si72": 1.52, "H114–H115": 1.34, "O98–Si72": 1.89}, "other_bonds_since_the_reactants": "Si72–O112 formed"}, {"state": "saddle 2", "is": "a saddle", "energy_eV": 0.98, "lengths_Å": {"H115–O100": 0.99, "H114–Si72": 1.48, "H114–H115": 1.58, "O98–Si72": 2.02}, "angles_deg": {"H114–H115–O100": 138, "H115–H114–Si72": 116, "O98–Si72–H114": 83}, "imaginary_wavenumber_per_cm": 92, "bonded_neighbours_Å": {"Si72": "H114 1.48, O60 1.66, O70 1.67, O110 1.79, O98 2.02, C111 2.40", "O98": "C99 1.23, Si72 2.02", "O100": "H115 0.99, C99 1.30", "H114": "Si72 1.48", "H115": "O100 0.99"}, "bader_charges_e": {"Si72": 3.23, "O98": -1.29, "O100": -1.17, "H114": -0.69, "H115": 0.62}, "gap_eV": {"r²SCAN+rVV10": 4.52, "HSE06-D3(BJ)": 5.89}, "dipole_e_Å": -0.77}, {"state": "the path's end", "is": "a minimum", "energy_eV": 0.46, "lengths_Å": {"H115–O100": 0.98, "H114–Si72": 1.45, "H114–H115": 4.24, "O98–Si72": 3.85}, "bonded_neighbours_Å": {"Si72": "H114 1.45, O60 1.62, O70 1.64, O110 1.68", "O98": "C99 1.21", "O100": "H115 0.98, C99 1.34", "H114": "Si72 1.45", "H115": "O100 0.98"}, "bader_charges_e": {"Si72": 3.21, "O98": -1.23, "O100": -1.19, "H114": -0.68, "H115": 0.62}, "gap_eV": {"r²SCAN+rVV10": 5.29, "HSE06-D3(BJ)": 6.49}, "dipole_e_Å": -0.83}, {"state": "the surface after the step", "is": "a minimum", "lengths_Å": {"H114–Si72": 1.46}, "bonded_neighbours_Å": {"Si72": "H114 1.46, O60 1.62, O70 1.63, O110 1.67", "H114": "Si72 1.46"}, "bader_charges_e": {"Si72": 3.21, "H114": -0.68}, "gap_eV": {"r²SCAN+rVV10": 5.24, "HSE06-D3(BJ)": 6.48}, "band_edges_from_the_vacuum_eV": {"r²SCAN+rVV10": {"highest_filled": -7.7, "lowest_empty": -2.46}, "HSE06-D3(BJ)": {"highest_filled": -8.64, "lowest_empty": -2.16}}, "dipole_e_Å": -0.95}, {"state": "the leaving gas", "is": "a molecule of CH₂O₂", "lengths_Å": {"H115–O100": 0.97}, "bonded_neighbours_Å": {"O98": "C99 1.20", "O100": "H115 0.97, C99 1.34", "H115": "O100 0.97"}, "bader_charges_e": {"O98": -1.21, "O100": -1.15, "H115": 0.59}, "homo_lumo_gap_eV": {"r²SCAN+rVV10": 6.06, "HSE06-D3(BJ)": 7.47}}], "vibrations_at_its_top": {"method": "r²SCAN+rVV10, harmonic, with imaginary wavenumbers written as negative", "moving_atoms": "CH3O2Si", "zero_point_energy_less_the_reactants_eV": 0.18, "wavenumbers_per_cm": [3082, 2114, 1744, 1624, 1417, 1378, 1306, 1213, 1062, 827, 805, 659, 615, 568, 353, 330, 245, 179, 115, 55, -617]}, "positions_Å": {"saddle 1": "O60 7.97 5.97 13.12; O70 9.64 6.89 14.83; Si72 8.23 5.99 14.77; O98 7.27 7.41 15.26; C99 5.99 7.42 15.36; O100 5.26 6.43 15.15; H101 5.54 8.37 15.64; O110 9.12 4.35 14.97; C111 9.03 4.48 16.25; O112 8.42 5.51 16.61; H114 6.92 4.99 14.92; H115 6.14 5.53 14.99", "the surface after the step": "O60 8.01 5.93 13.07; O70 9.70 6.87 14.89; Si72 8.40 5.91 14.65; O110 8.94 4.36 14.99; H114 7.26 6.33 15.46"}}], "rates": {"about": "Rates are by transition-state theory, from each named method's energies on r²SCAN+rVV10's structures, with a value for each temperature. The spread is the range of the methods' logarithms. rev-vdW-DF2 and optB88-vdW are close kin, so their agreement shows little. Gases are ideal, with their translation, rigid rotation, symmetry number and spin. Calculated vibrations are r²SCAN+rVV10's harmonic ones, of the whole molecule and of the surface's light atoms that it engages. A small imaginary one counts as real, and any under 50 cm⁻¹ is raised to that. Every site is taken to cover 0.2 nm², to match the calculated one, to ignore its neighbours and to trap each molecule that strikes it while it's empty. Desorption follows from that by detailed balance. “At once” marks a constant over kT/h, about 10¹³ s⁻¹, where this theory fails and no spread is given. A reaction's rate is how fast an unreacted site is converted for good, if that were its only reaction. A layer's group that leaves as a molecule counts as lost only once it's in the gas. The rate includes the wait for a molecule, so it can't exceed the collisions, and methods that all reach that limit may still differ on the barrier. Tunnelling, other conformers and a weakly bound molecule's free gliding are left out, so the spread isn't the whole error. These are single steps on an ideal face, and not rates of growth.", "celsius": [150, 250, 350, 450], "gas_pressure_Pa": 10, "log10_collisions_with_a_site_per_second": [5.3, 5.2, 5.2, 5.1], "the_whole_molecule": {"vibrations": "calculated", "entropy_of_adsorption_J_per_mol_K_at_250_C_and_1_bar": -71, "desorption": {"log10_prefactor_per_second_at_250_C": 12.7, "arrhenius_activation_energy_eV_at_250_C": {"optB88-vdW": 0.04, "HSE06-D3(BJ)": 0.02, "ωB97M-V": 0.0}, "log10_rate_constant_per_second": {"r²SCAN+rVV10": [12.9, 12.9, 12.8, 12.8], "rev-vdW-DF2": [12.8, 12.8, 12.8, 12.7], "optB88-vdW": [12.2, 12.3, 12.4, 12.4], "HSE06-D3(BJ)": [12.4, 12.5, 12.5, 12.5], "ωB97M-V": [12.6, 12.7, 12.7, 12.6], "spread": [0.7, 0.6, 0.4, 0.4]}}, "log10_share_of_sites_taken_if_it_did_not_react": {"r²SCAN+rVV10": [-7.6, -7.7, -7.7, -7.6], "rev-vdW-DF2": [-7.5, -7.6, -7.6, -7.6], "optB88-vdW": [-7.0, -7.1, -7.2, -7.3], "HSE06-D3(BJ)": [-7.2, -7.3, -7.4, -7.4], "ωB97M-V": [-7.4, -7.5, -7.5, -7.5], "spread": [0.6, 0.6, 0.5, 0.3]}}, "reactions": [{"equation": "CHO₂* + H₂ → HCOOH + H*", "vibrations": "calculated", "over_its_transition_state_from_the_bound_molecule": {"log10_prefactor_per_second_at_250_C": 9.4, "arrhenius_activation_energy_eV_at_250_C": {"r²SCAN+rVV10": 1.08, "rev-vdW-DF2": 1.15, "optB88-vdW": 1.27, "HSE06-D3(BJ)": 1.19, "ωB97M-V": 1.3}, "log10_rate_constant_per_second": {"r²SCAN+rVV10": [-3.4, -0.9, 0.7, 1.9], "rev-vdW-DF2": [-4.3, -1.6, 0.1, 1.4], "optB88-vdW": [-5.8, -2.8, -0.9, 0.5], "HSE06-D3(BJ)": [-4.8, -2.0, -0.2, 1.1], "ωB97M-V": [-6.0, -3.1, -1.1, 0.4], "spread": [2.6, 2.2, 1.8, 1.5]}}, "log10_reverse_rate_constant_per_second": {"r²SCAN+rVV10": [6.1, 7.0, 7.7, 8.2], "rev-vdW-DF2": [4.5, 5.8, 6.6, 7.2], "optB88-vdW": [3.7, 5.1, 6.1, 6.8], "HSE06-D3(BJ)": [3.5, 4.9, 5.9, 6.6], "ωB97M-V": [3.1, 4.7, 5.7, 6.4], "spread": [3.0, 2.3, 2.0, 1.8]}, "desorption_of_its_by_product": {"log10_prefactor_per_second_at_250_C": 15.7, "arrhenius_activation_energy_eV_at_250_C": {"r²SCAN+rVV10": 0.39, "rev-vdW-DF2": 0.33, "optB88-vdW": 0.46, "HSE06-D3(BJ)": 0.39, "ωB97M-V": 0.4}, "log10_rate_constant_per_second": {"r²SCAN+rVV10": [11.0, 11.9, 12.5, 12.9], "rev-vdW-DF2": [11.7, 12.5, 13.0, "at once"], "optB88-vdW": [10.2, 11.2, 11.9, 12.4], "HSE06-D3(BJ)": [11.0, 11.9, 12.5, 12.9], "ωB97M-V": [10.9, 11.8, 12.4, 12.9], "spread": [1.5, 1.3, 1.1, null]}}, "log10_chance_that_a_colliding_molecule_reacts_before_it_leaves": {"r²SCAN+rVV10": [-16.3, -13.8, -12.1, -10.9], "rev-vdW-DF2": [-17.1, -14.4, -12.6, -11.3], "optB88-vdW": [-18.0, -15.2, -13.3, -11.9], "HSE06-D3(BJ)": [-17.2, -14.5, -12.7, -11.4], "ωB97M-V": [-18.7, -15.7, -13.7, -12.3], "spread": [2.4, 1.9, 1.6, 1.4]}, "log10_rate_per_site_per_second": {"r²SCAN+rVV10": [-11.0, -8.6, -6.9, -5.8], "rev-vdW-DF2": [-11.8, -9.2, -7.5, -6.2], "optB88-vdW": [-12.8, -10.0, -8.1, -6.8], "HSE06-D3(BJ)": [-12.0, -9.3, -7.6, -6.3], "ωB97M-V": [-13.4, -10.5, -8.6, -7.1], "spread": [2.4, 1.9, 1.7, 1.3]}}]}, "notes_on_the_results": {"doubts": ["The layer is crowded, in that its weakest molecule gains 0.6 eV less than a lone one in r²SCAN+rVV10. Any one molecule's loss can relieve that, so a fast loss may only thin the layer."]}, "run_times": ["r²SCAN+rVV10 relaxation, with the learned potential PET-MAD choosing the steps, 5 runs (110 to 115 atoms): 64 to 218 s each on 16 vCPUs (AMD EPYC, Intel Xeon).", "r²SCAN+rVV10 single point, with a search for lower electronic states, 11 runs (110 to 115 atoms): 44 to 315 s each on 16 vCPUs (AMD EPYC, Intel Xeon).", "r²SCAN+rVV10 relaxation of a molecule in the DFT code, with the learned potential PET-MAD choosing the steps, 2 runs (2 to 5 atoms): 13 to 91 s each on 8 vCPUs (AMD EPYC, Intel Xeon).", "r²SCAN+rVV10 single point of a molecule in the DFT code, with a search for lower electronic states, 2 runs (2 to 5 atoms): 18 to 52 s each on 8 vCPUs (AMD EPYC, Intel Xeon).", "search for the step's paths with the learned potential PET-MAD and D3(BJ) (115 atoms): 1,863 s on 32 vCPUs (AMD EPYC).", "r²SCAN+rVV10 search for saddles and their ends in the DFT code, with the learned potential PET-MAD choosing the steps (115 atoms): 4,169 s on 16 vCPUs (Intel Xeon).", "anneals by molecular dynamics, and relaxations with a learned potential, and not DFT (110 atoms): 54 s on one shared H100.", "rev-vdW-DF2 single point of a molecule in the DFT code, with a search for lower electronic states, 2 runs (2 to 5 atoms): 10 to 67 s each on 8 vCPUs (AMD EPYC, Intel Xeon).", "optB88-vdW single point of a molecule in the DFT code, with a search for lower electronic states, 2 runs (2 to 5 atoms): 10 to 76 s each on 8 vCPUs (AMD EPYC, Intel Xeon).", "HSE06-D3(BJ) single point of a molecule in the DFT code, with a search for lower electronic states, 2 runs (2 to 5 atoms): 9 to 81 s each on 8 vCPUs (AMD EPYC, Intel Xeon).", "ωB97M-V single point of a molecule in the DFT code, with a search for lower electronic states, 2 runs (2 to 5 atoms): 25 to 174 s each on 8 vCPUs (AMD EPYC, Intel Xeon).", "rev-vdW-DF2 single point, with a search for lower electronic states (113 atoms): 45 s on 16 vCPUs (AMD EPYC).", "optB88-vdW single point, with a search for lower electronic states (113 atoms): 40 s on 16 vCPUs (AMD EPYC).", "HSE06-D3(BJ) single point, with a search for lower electronic states (113 atoms): 595 s on 16 vCPUs (Intel Xeon).", "ωB97M-V single point, with a search for lower electronic states (113 atoms): 508 s on 16 vCPUs (AMD EPYC).", "rev-vdW-DF2 single points on 5 structures in the DFT code, with a search for lower electronic states (115 atoms): 504 s on 16 vCPUs (Intel Xeon).", "optB88-vdW single points on 5 structures in the DFT code, with a search for lower electronic states (115 atoms): 618 s on 16 vCPUs (Intel Xeon).", "HSE06-D3(BJ) single points on 5 structures in the DFT code, with a search for lower electronic states (115 atoms): 1,300 s on 16 vCPUs (AMD EPYC).", "ωB97M-V single points on 5 structures in the DFT code, with a search for lower electronic states (115 atoms): 5,720 s on 16 vCPUs (Intel Xeon).", "r²SCAN+rVV10 force constants by finite differences in the DFT code, 6 runs (110 to 115 atoms): 140 to 1,333 s each on 16 vCPUs (AMD EPYC, Intel Xeon).", "r²SCAN+rVV10 force constants by finite differences in the DFT code, 2 runs (2 to 5 atoms): 25 to 133 s each on 8 vCPUs (AMD EPYC, Intel Xeon)."]}